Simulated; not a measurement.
{"material": "amorphous Al₅₇Si₃₆Y₇ oxide", "nominal_atomic_percent": {"Al": 21.27, "O": 62.69, "Si": 13.43, "Y": 2.61}, "how_its_cells_were_made": "The learned potential PET-MAD-S 1.6 cooled 6 melts of about 100 atoms (starting temperature 3900 to 4100 K) at 85 to 91 K/ps, with its pressure corrected to DFT's, to 45% of their starting temperature, and then to 300 K in a few ps. VASP, in r²SCAN+rVV10 without spin, then relaxed each glass's atoms and volume at 0 K. Springs kept the hot anions from pairing. So fast a quench leaves more disorder than a real glass has, and the composition may really crystallise or unmix.", "cell": "Number 2 of 6. One cell's values scatter about the glass's.", "atoms_in_the_cell": {"Al": 22, "O": 64, "Si": 14, "Y": 2}, "structure": {"method": "A learned potential's quench, last relaxed in r²SCAN+rVV10 by our DFT code.", "cubic_cell_side_angstrom": 10.897, "positions_angstrom": {"Al": [[1.44, 9.65, 3.66], [0.5, 7.28, 8.91], [9.33, 9.1, 4.08], [8.88, 1.21, 9.32], [9.82, 9.35, 10.64], [10.52, 5.48, 0.93], [0.68, 0.38, 1.42], [8.49, 0.2, 6.14], [1.98, 7.89, 5.92], [1.5, 9.74, 8.55], [3.57, 7.89, 9.91], [7.59, 5.13, 2.15], [1.32, 3.46, 4.28], [9.38, 2.71, 1.6], [4.07, 10.16, 5.57], [7.37, 9.31, 9.49], [2.75, 5.24, 9.41], [8.6, 6.5, 10.31], [2.89, 1.4, 3.42], [9.64, 3.15, 5.54], [10.66, 1.25, 4.01], [0.7, 2.82, 10.47]], "O": [[5.75, 9.85, 9.6], [6.78, 0.34, 5.86], [8.03, 3.48, 2.26], [2.1, 3.76, 10.1], [9.21, 1.42, 5.07], [9.82, 7.69, 3.29], [4.05, 1.26, 2.1], [6.38, 1.45, 3.41], [2.49, 9.46, 5.13], [10.42, 6.27, 10.16], [4.82, 4.17, 3.99], [10.58, 3.72, 0.69], [7.67, 9.35, 3.69], [10.7, 10.29, 4.08], [0.28, 8.98, 9.58], [2.0, 5.3, 7.83], [1.5, 1.43, 0.29], [10.41, 1.45, 2.27], [7.98, 7.09, 5.96], [8.62, 4.46, 5.9], [9.36, 0.78, 7.58], [4.29, 0.88, 4.82], [0.5, 5.81, 2.39], [8.61, 1.94, 0.15], [1.13, 0.37, 7.8], [10.52, 3.3, 4.04], [0.01, 2.73, 6.71], [8.39, 8.22, 10.51], [8.77, 5.81, 1.04], [9.86, 7.37, 7.85], [10.56, 9.96, 1.11], [1.94, 0.07, 2.64], [8.72, 10.45, 9.79], [9.12, 9.38, 5.97], [4.46, 5.05, 9.83], [4.31, 7.72, 0.56], [5.28, 9.06, 4.89], [3.71, 5.89, 2.44], [1.5, 8.22, 2.73], [6.17, 5.44, 5.91], [4.6, 7.43, 8.61], [6.1, 1.25, 0.68], [4.41, 9.98, 7.26], [2.6, 3.29, 3.03], [5.58, 10.1, 2.37], [6.05, 2.78, 5.73], [1.86, 4.73, 5.24], [1.49, 8.28, 7.55], [7.11, 5.93, 9.59], [6.06, 5.77, 1.11], [7.48, 8.65, 7.84], [7.21, 1.68, 9.08], [2.11, 6.85, 9.85], [4.17, 1.09, 9.17], [1.49, 1.67, 4.54], [3.36, 6.77, 6.05], [7.57, 5.75, 3.74], [6.51, 3.65, 10.61], [10.54, 2.06, 9.24], [4.49, 3.68, 1.34], [4.03, 4.24, 6.59], [5.72, 7.59, 2.84], [0.77, 7.18, 4.94], [3.08, 9.61, 9.45]], "Si": [[3.89, 4.28, 2.66], [5.23, 4.15, 5.54], [10.88, 1.49, 7.7], [6.13, 9.03, 3.46], [5.93, 1.36, 4.97], [5.59, 0.8, 2.15], [4.85, 6.82, 1.73], [7.72, 5.62, 5.29], [0.45, 7.14, 3.32], [8.76, 8.09, 6.98], [4.45, 10.46, 8.85], [2.76, 5.26, 6.43], [5.95, 5.14, 10.4], [7.04, 2.16, 10.6]], "Y": [[5.5, 7.61, 6.85], [3.64, 2.24, 10.9]]}}, "density": {"method": "The volume that VASP's r²SCAN+rVV10 gave after the learned potential's quench.", "known_error": "It was 4% from the measured density (root mean square) in 45 oxide glasses and dense films.", "g_per_cm3": 2.81}, "thermal_conductivity": {"method": "Calculated by the harmonic theory of Allen and Feldman, in r²SCAN+rVV10 without spin, by our plane-wave PAW DFT code. That relaxed the cell's atoms again at its volume, to 0.003 eV/Å, and found its force constants by perturbation theory, at 500 eV and Γ. They were interpolated to 4×4×4 wavevectors, with the long-ranged forces of the Born charges. A mode's diffusivity sums its couplings to the others by the heat flux, and we gave that sum's delta function a Gaussian's standard deviation of 1.5 meV, which is four spacings of the lower half of the modes. The modes have Bose–Einstein statistics, and the structure is frozen at every temperature. Anharmonicity, the long free paths of sound waves, any electrons' heat and a film's interfaces are left out.", "known_error": "It usually reads low, and it failed its check on films. For about 55 bulk oxide glasses at room temperature, it gave a median 0.8 of the measured value, and 0.65 to 1.1 for eight in ten. About a quarter of those were measured as diffusivities, which we multiplied by our own heat capacities. For 19 oxide and nitride films the median was 0.8 too, but that range was 0.5 to 1.6, and it predicted the changes between one laboratory's films no better than assuming none. In–Zn and In–Ga–Zn oxides read 0.45 to 0.75, and no oxide of Hf or Zr could be checked. Other temperatures are nearly unchecked, and the cold values can be much lower still, as Si₃N₄'s was at 100 K.", "at_300_k_w_per_m_k": 1.05, "along_x_y_and_z_at_300_k_w_per_m_k": [1.06, 1.09, 0.994], "by_temperature_w_per_m_k": {"100 K": 0.459, "150 K": 0.679, "200 K": 0.84, "250 K": 0.958, "300 K": 1.05, "400 K": 1.16, "500 K": 1.23, "600 K": 1.27}}, "dielectric_response": {"method": "Perturbation theory in r²SCAN+rVV10 by our DFT code, on a shifted 2×2×2 mesh, with the ions' part from the harmonic modes at Γ. One soft mode can dominate that part in a cell.", "known_error": "These weren't themselves checked against measurements. In 356 oxide cells both constants were a median 2% above those of a method in VASP, whose static constant erred by about 25% against measured oxides. That one was 1.6 to 1.8 times too high for five of nine films with much La or Zr, and only 0.4 to 0.6 of the four highest measured constants, those of Nb₂O₅, SrTa₂O₆, LaLuO₃ and a bismuth borate.", "electronic_dielectric_constant": 2.54, "static_dielectric_constant": 6.22, "mean_born_charges_e": {"Al": 2.68, "O": -1.73, "Si": 3.19, "Y": 3.53}}, "run_times": ["r²SCAN+rVV10 relaxation, perturbation theory with a field and Allen–Feldman sums in our DFT code (102 atoms): 370 s on 16 vCPUs (AMD EPYC)."]}